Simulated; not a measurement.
{"material": "amorphous Al₅₈B₂₃Si₁₉ oxide", "family": "silicate glasses and oxynitrides", "design": {"base": "Al", "second": "B", "second_percent": 23, "third": "Si", "third_percent": 19, "fourth": null, "fourth_percent": 0, "nitrogen": 0}, "nominal_atomic_percent": {"Al": 22.35, "B": 8.86, "O": 61.46, "Si": 7.32}, "method": "The learned potential PET-MAD-S 1.6 cooled 6 melts of about 101 atoms (starting temperature 3600 to 4000 K) at 100 to 110 K/ps, with its pressure corrected to DFT's, to 45% of their starting temperature, and then to 300 K in a few ps. r²SCAN+rVV10 then relaxed each glass's atoms and volume at 0 K. Springs kept the hot anions from pairing. So fast a quench leaves more disorder than a real glass has, and the composition may really crystallise or unmix. VASP then calculated the cells in r²SCAN+rVV10 at one k-point, without spin. A cell counts as relaxed if no force is over 0.15 eV/Å. A learned potential proposes how the ions follow a strain or a field, and directions in which it slides are pinned. That can leave one cell's modulus a fifth too high. The moduli are Voigt's averages, an upper bound. Neighbours are counted within 1.32 times the cation's usual distance to its three nearest anions, and their means are over the cations. The mean bond length averages each kind of bond's median. The formation energy is from the elements' crystals and molecules, whose runs had their own cutoff and k-meshes, with no correction. The electrons' responses are plain r²SCAN's. The spectrum is of independent electrons on a finer mesh, with the empty bands raised by HSE06's shift. Tauc's line is fitted where α is 30,000 to 200,000 per cm, and no gap is given where it ends well below the cells' lowest transitions. The index is at 633 nm, from ε∞ in a finite field, with that spectrum's dispersion.", "check_against_measurements": {"summary": "Against measurements on dense films and bulk glasses of oxides and oxynitrides, this method's mean error, and its root-mean-square error in a change, were: density 1% low and 5% (45 cases); Young's modulus 18% low and 21% (29 cases); index 1% high and 3% (34 cases); dielectric constant κ 3% low and 37% (76 cases); Tauc gap 13% low and 23% (31 cases, and 1 with no value). Over amorphous materials of all sorts, they were 1% high and 2% for 50 bond lengths, and 1% high and 13% for 53 coordination numbers. No formation energy or thermal conductivity was compared.", "properties": {"density": {"bar": "met", "least_change_taken_as_resolved": "12%"}, "Young's modulus": {"bar": "missed, with an error in a change of 21% (23% among films), against a bar of 11% and 64% for predicting no change", "least_change_taken_as_resolved": "26%"}, "refractive index": {"bar": "missed, with an error in a change of 4.1% among films, against a bar of 3.5% and 19% for predicting no change", "least_change_taken_as_resolved": "7%"}, "dielectric constant κ": {"bar": "missed, with an error in a change of 37% (45% among films), against a bar of 15% and 90% for predicting no change", "least_change_taken_as_resolved": "45%"}, "Tauc gap": {"bar": "missed, with an error in a change of 23%, against a bar of 9% and 39% for predicting no change", "least_change_taken_as_resolved": "26%"}, "mean bond length": {"bar": "missed, with an error in a change of 2.7% among films, against a bar of 2% and 22% for predicting no change", "least_change_taken_as_resolved": "4%"}, "mean coordination number": {"bar": "missed, with an error in a change of 13% (15% among films), against a bar of 10% and 69% for predicting no change", "least_change_taken_as_resolved": "17%"}}}, "density_g_per_cm3": {"mean": 2.653, "standard_error": 0.051, "cells": 6}, "youngs_modulus_gpa": {"mean": 95.841, "standard_error": 5.029, "cells": 6}, "refractive_index": {"mean": 1.58, "standard_error": 0.014, "cells": 4}, "static_dielectric_constant": {"mean": 6.259, "standard_error": 0.286, "cells": 4}, "tauc_gap_ev": {"mean": 6.417, "standard_error": 0.091, "cells": 4}, "mean_coordination": {"mean": 4.073, "standard_error": 0.039, "cells": 6}, "mean_bond_length_angstrom": {"mean": 1.699, "standard_error": 0.004, "cells": 6}, "formation_energy_ev_per_atom": {"mean": -2.98, "standard_error": 0.007, "cells": 6}, "reuss_lower_bound_on_youngs_modulus_gpa": 87.3, "neighbours": {"Al": {"O": {"number": 4.5, "median_distance_angstrom": 1.809}}, "B": {"O": {"number": 3.056, "median_distance_angstrom": 1.377}}, "O": {"Al": {"number": 1.641, "median_distance_angstrom": 1.809}, "B": {"number": 0.442, "median_distance_angstrom": 1.377}, "Si": {"number": 0.472, "median_distance_angstrom": 1.617}}, "Si": {"O": {"number": 4.0, "median_distance_angstrom": 1.617}}}, "spectrum": {"note": "Near and below the gap it includes the defect states that so fast a quench leaves.", "photon_energy_ev": [5.4, 5.9, 6.4, 6.9, 7.4, 7.9, 8.4, 8.9, 9.4], "epsilon_2": [0.001, 0.005, 0.02, 0.07, 0.157, 0.348, 0.524, 0.752, 1.079]}, "notes_on_the_results": {"remarks": ["HSE06's highest filled and lowest empty levels at Γ, which may be a defect's, lie 6.23, 5.29, 5.95, 5.34 eV apart in the cells. It puts the six levels on each side of the gap 1.15 eV further apart, on average, than r²SCAN does.", "Tauc's line is fitted to the cells' mean r²SCAN spectrum of independent electrons, raised by that much, where α is 30,000 to 200,000 cm⁻¹. α first reaches 10,000 cm⁻¹ at 6.80 eV and 100,000 cm⁻¹ at 8.25 eV.", "The cells' own indices are 1.616, 1.546, 1.582, 1.574, and those cells' mean density is 2.651 g/cm³."]}, "run_times": ["melt and quench on the learned potential PET-MAD-S 1.6 (with VASP's single points, to correct its pressure), 6 runs (96 to 104 atoms): 2,556 to 7,648 s each on 4 vCPUs (AMD EPYC, Intel Xeon).", "r²SCAN+rVV10 relaxation in VASP, 6 runs (96 to 104 atoms): 166 to 381 s each on 16 vCPUs (AMD EPYC, Intel Xeon).", "r²SCAN response to a field in VASP, 4 runs (101 to 104 atoms): 878 to 1,190 s each on 16 vCPUs (AMD EPYC).", "r²SCAN+rVV10 force constants in VASP, 4 runs (101 to 104 atoms): 358 to 610 s each on 16 vCPUs (AMD EPYC).", "r²SCAN+rVV10 elastic constants in VASP, 6 runs (96 to 104 atoms): 554 to 1,369 s each on 16 vCPUs (AMD EPYC, Intel Xeon).", "HSE06 levels in VASP, 4 runs (101 to 104 atoms): 95 to 158 s each on 16 vCPUs (AMD EPYC).", "r²SCAN optical spectrum in VASP, 4 runs (101 to 104 atoms): 267 to 649 s each on 16 vCPUs (AMD EPYC, Intel Xeon)."]}